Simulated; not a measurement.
{"material": "ZrIr3", "structure_type": "space group Pm-3m", "space_group": "Pm-3m (221)", "method": "Plane-wave PAW DFT, on a perfect, fully ordered crystal. r²SCAN, PBEsol and RPBE each relaxed it at 0 K within its space group, and searched its primitive cell for a lower electronic or magnetic state. Each keeps its own lattice. The main method is r²SCAN, whose lattice and moments any further method takes, with no such search. Spin–orbit coupling is left out unless it's named. Each film or square line is a flawless single crystal at 295 K, with the bulk's bands, and with walls that are assumed to scatter every electron diffusely. Grain boundaries, liners, surface states and confinement are left out, so the narrowest widths only show that model's limit. It's solved in the relaxation-time approximation, in which each state takes the transport time of the nearest patch of the Fermi surface in the bulk's full Boltzmann solution for scattering by phonons. A mean is over 192 evenly spread orientations, as for long grains in series.", "lab_check": "This model passed its lab check on elemental metals' films. With diffuse faces the main method differed from 16 measured rises in resistivity of thin single-crystal films, of 6 elemental metals and nearly all from one laboratory, by 39% on average (12 too low), where our limit for passing is 50%, and gave about half of the one magnet's. It differed from 12 less certain values by a factor of 1.5 on average. An earlier study of this model missed a stricter limit on more films. Lines are unchecked. No compound has a firm check.", "conventional_cell_by_method": {"r²SCAN": {"a_A": 3.9556}, "PBEsol": {"a_A": 3.9332}, "RPBE": {"a_A": 3.9955}}, "primitive_cell_in_r²SCAN": {"vectors_A": [[3.9556, 0.0, 0.0], [0.0, 3.9556, 0.0], [0.0, 0.0, 3.9556]], "fractional_sites": [["Zr", 0.0, 0.0, 0.0], ["Ir", 0.0, 0.5, 0.5], ["Ir", 0.5, 0.0, 0.5], ["Ir", 0.5, 0.5, 0.0]]}, "largest_difference_from_a_fuller_solution_on_the_Cartesian_axes_at_5_to_20_nm_percent": {"r²SCAN": 0.4, "PBEsol": 0.4, "RPBE": 0.4, "r²SCAN with spin–orbit coupling": 0.1}, "widths_nm": [2, 3, 4, 5, 7, 10, 15, 20, 30, 50], "mean_resistivity_uohm_cm": {"r²SCAN": {"bulk": 9.12, "film": [28.0, 22.4, 19.5, 17.6, 15.3, 13.5, 12.1, 11.3, 10.6, 9.97], "line": [50.5, 37.2, 30.4, 26.2, 21.4, 17.8, 14.9, 13.4, 11.9, 10.8]}, "PBEsol": {"bulk": 9.74, "film": [28.0, 22.6, 19.8, 17.9, 15.8, 14.0, 12.6, 11.9, 11.2, 10.6], "line": [49.0, 36.4, 30.0, 26.1, 21.5, 18.0, 15.3, 13.9, 12.5, 11.4]}, "RPBE": {"bulk": 11.0, "film": [30.3, 24.6, 21.5, 19.6, 17.3, 15.5, 14.0, 13.2, 12.5, 11.9], "line": [52.3, 39.0, 32.2, 28.1, 23.3, 19.7, 16.8, 15.3, 13.8, 12.7]}, "r²SCAN with spin–orbit coupling": {"bulk": 11.6, "film": [32.0, 25.9, 22.7, 20.6, 18.2, 16.3, 14.7, 13.9, 13.1, 12.5], "line": [55.4, 41.2, 34.0, 29.6, 24.5, 20.7, 17.6, 16.1, 14.5, 13.3]}}, "least_and_most_of_the_orientations_tried_in_r²SCAN_uohm_cm": {"film": {"5 nm": [16.4, 18.2], "10 nm": [13.1, 13.8], "20 nm": [11.2, 11.4]}, "line": {"5 nm": [24.2, 27.0], "10 nm": [17.0, 18.1], "20 nm": [13.2, 13.5]}}, "by_top_face_in_r²SCAN_uohm_cm": {"(001), with the current along [100]": {"film": {"5 nm": 17.8, "10 nm": 13.6, "20 nm": 11.4}, "line": {"5 nm": 26.6, "10 nm": 17.9, "20 nm": 13.4}}, "(001), with the current at right angles to [100]": {"film": {"5 nm": 17.8, "10 nm": 13.6, "20 nm": 11.4}, "line": {"5 nm": 26.6, "10 nm": 17.9, "20 nm": 13.4}}, "(110), with the current along [001]": {"film": {"5 nm": 17.2, "10 nm": 13.4, "20 nm": 11.3}, "line": {"5 nm": 26.5, "10 nm": 17.8, "20 nm": 13.4}}, "(110), with the current at right angles to [001]": {"film": {"5 nm": 16.4, "10 nm": 13.1, "20 nm": 11.2}, "line": {"5 nm": 26.3, "10 nm": 17.8, "20 nm": 13.4}}, "(111), with the current along [10-1]": {"film": {"5 nm": 17.7, "10 nm": 13.6, "20 nm": 11.4}, "line": {"5 nm": 26.4, "10 nm": 17.9, "20 nm": 13.5}}, "(111), with the current at right angles to [10-1]": {"film": {"5 nm": 17.7, "10 nm": 13.6, "20 nm": 11.4}, "line": {"5 nm": 26.1, "10 nm": 17.7, "20 nm": 13.4}}}, "mean_resistivity_of_a_10_nm_line": {"range_across_methods_as_percent_of_their_mean": 15.0, "over_copper's_in_the_same_functional": {"r²SCAN": 2.19, "PBEsol": 2.25, "RPBE": 2.27, "r²SCAN with spin–orbit coupling": 2.55}}, "mean_resistivity_of_a_5_nm_line": {"range_across_methods_as_percent_of_their_mean": 13.0, "over_copper's_in_the_same_functional": {"r²SCAN": 1.81, "PBEsol": 1.82, "RPBE": 1.82, "r²SCAN with spin–orbit coupling": 2.04}}, "run_times": ["r²SCAN relaxation of the crystal, with a search for lower electronic states, in the DFT code (4 atoms): 38 s on 32 vCPUs (AMD EPYC 9755).", "PBEsol relaxation of the crystal, with a search for lower electronic states, in the DFT code (4 atoms): 36 s on 32 vCPUs (AMD EPYC 9755).", "RPBE relaxation of the crystal, with a search for lower electronic states, in the DFT code (4 atoms): 25 s on 32 vCPUs (Intel Xeon).", "r²SCAN phonons and phonon-limited resistivity, in the DFT code (4 atoms): 797 s on 32 vCPUs (AMD EPYC 9755).", "PBEsol phonons and phonon-limited resistivity, in the DFT code (4 atoms): 67 s on one H100.", "RPBE phonons and phonon-limited resistivity, in the DFT code (4 atoms): 185 s on 32 vCPUs (AMD EPYC).", "r²SCAN with spin–orbit coupling phonons and phonon-limited resistivity, in the DFT code (4 atoms): 2,849 s on 32 vCPUs (AMD EPYC 9755)."]}